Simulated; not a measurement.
{"formula": "Sb2Se", "space_group": "P2/m", "property": "Bader charges", "method": {"name": "r²SCAN+rVV10, with Bader's analysis of the density", "program": "our DFT code", "known_error": "In our tests on over 100 crystals, our DFT code's and VASP's mean charges of an element differed by 0.01 e in the median, and by about 0.3 e at most, in perchlorates, where our DFT code's match a calculation with all the electrons."}, "notes": ["Sites are numbered by element in the order of the structure's list, and are given only where an element's atoms differ by 0.05 e or more.", "A Bader charge is not an oxidation state: in a salt it's usually smaller, and in an alloy it also counts how the atoms share the space.", "Our own script averages the atoms' charges, and gives any maximum of the density on a bond between two like atoms of a non-metal or metalloid to those atoms.", "Electrons between the atoms, as in an electride, count as an atom's unless the density has a maximum there.", "The values leave out spin–orbit coupling."], "caution": "The crystal's structure or ground state is in some doubt; see the notes after the results.", "structure": {"cell": {"a": 5.235, "b": 4.25, "c": 7.362, "beta": 91.82}, "sites": [["Sb", "1a", 0, 0, 0], ["Sb", "1f", 0, 0.5, 0.5], ["Sb", "2m", 0.3499, 0, 0.6705], ["Se", "2n", 0.2939, 0.5, 0.1771]], "relaxed_in": "r²SCAN+rVV10", "starting_structure": "a calculated one from the Alexandria database"}, "values": {"mean_charges_e": {"Sb": 0.31, "Se": -0.62}, "charges_of_unlike_sites_e": {"Sb1": 0.53, "Sb2": 0.26, "Sb3": 0.22}, "mean_basin_volumes_Å3": {"Sb": 27.2, "Se": 27.4}}, "ground_state": {"method": "r²SCAN+rVV10", "program": "our DFT code", "energy_above_hull_meV_per_atom": 104, "magnetic_order": "none"}, "notes_on_the_results": {"notes": ["The remaining notes are on the crystal's structure and ground state.", "Another structure of this formula, one built by analogy with a form of Sb₂Te, in space group P-3m1, whose strongest bonds, judged by their lengths, form layers, lies 82 meV per atom below the crystal."]}, "run_times": {"this_property": ["Our DFT code, r²SCAN+rVV10 single point with Bader charges (6 atoms, 560 k-points): 15 s on 16 vCPUs (Intel Xeon)."]}}